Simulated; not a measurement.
{"formula": "Zr2IrAl8", "space_group": "P4/mmm", "property": "Mössbauer parameters", "of": {"nucleus": "193Ir"}, "method": {"name": "r²SCAN", "program": "dft", "known_error": "These runs use's own PAW data, which differ from the ground state's."}, "notes": ["Spin–orbit coupling is left out, which can move the gradients at and beside Ir. In our tests it moved some heavy elements' by next to nothing, and Bi's in Bi₂Se₃ by over half."], "values": {"sites": {"Ir": {"isomer_shift_mm_per_s": 0.76, "quadrupole_splitting_mm_per_s": 1.92, "Vzz_1e21_V_per_m2": 12.5, "asymmetry": 0, "Vzz_axis": "along c"}}}, "structure": {"cell": {"a": 4.159, "c": 10.845}, "sites": [["Zr", "2g", 0, 0, 0.3138], ["Ir", "1a", 0, 0, 0], ["Al", "2e", 0, 0.5, 0.5], ["Al", "2h", 0.5, 0.5, 0.3102], ["Al", "4i", 0, 0.5, 0.1259]], "relaxed_in": "r²SCAN", "starting_structure": "a calculated one from the Alexandria database"}, "ground_state": {"method": "r²SCAN", "program": "dft", "energy_above_hull_meV_per_atom": 19, "magnetic_order": "none"}, "notes_on_the_results": {"notes": ["The parameters are for atoms at rest. Velocities are for the γ ray of 73 keV. The splitting has the sign of eQVzz, for the ground level's tabulated quadrupole moment Q of +751 mb (Stone, IAEA, INDC(NDS)-0833, 2021).", "By Löwdin's projections in the DFT code, Ir's d orbitals hold 8.27 electrons, and dxy + dx²−y² − (dxz + dyz)/2 − dz² is +0.04, with z along the axis of Vzz. These counts move charge from anions to cations, so they compare only between sites with like neighbours, and to about 0.03 electron. A positive imbalance makes Vzz more positive, but uneven p orbitals, which aren't counted, often outweigh it.", "The isomer shift is against Ir metal, from the density at the nucleus by a straight line that is fitted to the measured shifts of 7 sites. So few sites make the known error itself unsure, and five of them are complex ions, which we calculated in salts of our own choice."]}, "run_times": {"this_property": ["r²SCAN single point with electric field gradients (11 atoms, 968 k-points): 18 s on 4 vCPUs (Intel Xeon).", "r²SCAN single point with electric field gradients on a coarser k-mesh as a check (11 atoms, 486 k-points): 8 s on 4 vCPUs (AMD EPYC).", "r²SCAN single point (11 atoms, 486 k-points): 15 s on 4 vCPUs (AMD EPYC).", "Together these used 2.7 vCPU-minutes."]}}